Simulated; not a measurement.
{"formula": "La2RhN3", "space_group": "Immm", "property": "phonon-limited electrical resistivity", "method": {"name": "Harmonic phonons and their coupling to the electrons by linear response in r²SCAN, without spin–orbit coupling, and then the Boltzmann equation, whose result our own script scales to the converged plasma energy", "program": "dft", "known_error": "In our tests it gave 0.35 to 1.6 times the measured resistivities of 37 compounds, and typically 0.85 times."}, "notes": ["The mesh of phonons stands for a supercell 11 Å wide. The electrons' smearing of 0.4 eV, with which the phonons were calculated, can hide a weak charge-density wave. For the sums over the Fermi surface, the phonons and their coupling were interpolated onto a much denser mesh.", "The resistivity that is given without an axis is the inverse of the conductivity's mean over directions, the mean free path is a mean too, and the plasma energy a root mean square.", "In our tests on 20 superconductors, λ in r²SCAN was typically 1.5 times the value inferred from experiment."], "structure": {"cell": {"a": 3.714, "b": 3.77, "c": 13.232}, "sites": [["La", "4i", 0, 0, 0.349], ["Rh", "2a", 0, 0, 0], ["N", "2d", 0.5, 0, 0.5], ["N", "4i", 0, 0, 0.1653]], "relaxed_in": "r²SCAN", "starting_structure": "a guess, made by putting other elements into another crystal's structure, and relaxing or resizing it with learned potentials"}, "values": {"resistivity_300K_microohm_cm": 18, "resistivity_by_axis_300K_microohm_cm": {"a": 120, "b": 6.4, "c": 180}, "resistivity_rise_300K_percent_per_K": 0.44, "resistivity_77K_microohm_cm": 1.7, "resistivity_of_8nm_wire_along_best_of_three_axes_300K_microohm_cm": 8.9, "current_weighted_mean_free_path_300K_nm": 11, "drude_lifetime_300K_fs": 19, "electronic_thermal_conductivity_by_wiedemann_franz_300K_W_per_m_K": 41, "plasma_energy_eV": 3.8, "plasma_energy_by_axis_eV": {"a": 1.4, "b": 6.3, "c": 1.1}, "root_mean_square_fermi_speed_1e6_m_per_s": 0.46, "states_of_both_spins_at_fermi_level_per_eV_per_atom": 0.39, "electron_phonon_coupling_lambda": 0.25, "transport_electron_phonon_coupling": 0.3, "phonon_energy_below_which_half_of_the_transport_coupling_lies_meV": 30, "phonon_energy_below_which_half_of_the_resistivity_at_77K_lies_meV": 15}, "ground_state": {"method": "r²SCAN", "program": "dft", "energy_above_hull_meV_per_atom": 0, "magnetic_order": "none"}, "notes_on_the_results": {"notes": ["In μΩ cm, the resistivity is 1207 times the transport coupling, λ_tr, over the square of the plasma energy in eV, times 0.83 for how fully 300 K excites the phonons, and times 0.84 for the rest: the current favours the states that scatter least, and the bands change within kT of the Fermi level. The rise with temperature and the value at 77 K are by Ziman's formula, which at 77 K lay 10 to 80% above the full Boltzmann equation in our tests.", "The wire is a square one along b, the best of three directions at right angles, whose walls scatter every electron diffusely. Wires in other directions may differ: in our two tests on cubic metals, they gave up to 7% more in NiAl, and about twice as much in ReO₃.", "The mean free path isn't scaled to the converged plasma energy, and its convergence with the mesh for the Fermi surface wasn't checked. With an eighth of the points on the mesh for the Fermi surface, the resistivity comes out 1% lower, and the wire's differs by 1%. The density of states on the mesh for the Fermi surface is 3% above the converged one, so λ is probably about as much too high. The figure that is given for the states at the Fermi level is the converged one, and not the mesh's. The phonons' own mesh wasn't refined. The phonons were calculated directly at none of the wavevectors that would double the primitive cell, so an instability there could be missed."]}, "run_times": {"this_property": ["r²SCAN single point, 2 runs (6 atoms): 7 s (96 k-points) and 17 s (1,125 k-points) on 4 vCPUs (Intel Xeon).", "r²SCAN relaxation (6 atoms, 392 k-points, 5 steps): 17 s on 4 vCPUs (Intel Xeon).", "r²SCAN relaxation (6 atoms, 1,125 k-points, 5 steps): 13 s on 16 vCPUs (Intel Xeon).", "r²SCAN DFPT electron–phonon coupling with its ground state, Boltzmann resistivity and Eliashberg equations (6 atoms, 405 k-points, 15-point q-mesh, 7,680-point fine k- and q-mesh): 30 min on 60 vCPUs (Intel Xeon).", "Together these used 30 vCPU-hours."]}}